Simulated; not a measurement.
{"formula": "Sr2LaZn", "space_group": "P4mm", "property": "magnetic ground state among collinear orders", "method": {"name": "r²SCAN", "program": "dft", "known_error": "On metals with no moment on V to Ni or in an f shell in our tests, it told rightly whether a magnet has a net moment or is an antiferromagnet in 4 of 7, gave moments to 7 of 18 that have no magnetic order, and made weak magnets' moments several times too large. Its competing phases and elements may have used any of our builds. Put on one zero, their energies agreed within 0.13 meV per atom in nine of ten, but about one magnetic run in fifty ended in another state."}, "notes": ["The moments are spins alone, and a site's is that within a sphere whose radius is about 0.4 of its atom's shortest bond.", "A label such as Sr2 counts that element's sites, in the structure's order.", "r²SCAN can give a metal moments that are too large, or that the real one lacks, and can choose the wrong order."], "caution": "Some of these results are doubtful; see the notes after them.", "values": {"magnetic_order": "ferromagnetic", "kind_of_order_is_decided_in_this_method": true, "net_moment_μB_per_formula_unit": 0.98, "magnetisation_T": 0.073, "site_moments_μB": {"Sr2": 0.09, "La": 0.24}, "spin_polarisation_at_fermi_level_percent": -18, "list_of_orders": [{"order": "parallel spins", "energy_meV_per_magnetic_atom": 0}, {"order": "spins opposed in none of the La–La pairs at 3.92 Å and all at 10.24 Å", "energy_meV_per_magnetic_atom": 12.6}, {"order": "spins opposed in 1/4 of the La–La pairs at 3.92 Å and none at 10.24 Å", "energy_meV_per_magnetic_atom": 35}, {"order": "no moments", "energy_meV_per_magnetic_atom": 63}]}, "structure": {"cell": {"a": 3.923, "c": 10.222}, "sites": [["Sr", "1a", 0, 0, 0], ["Sr", "1b", 0.5, 0.5, 0.3426], ["La", "1a", 0, 0, 0.6497], ["Zn", "1b", 0.5, 0.5, 0.8015]], "relaxed_in": "r²SCAN", "starting_structure": "a calculated one from the Alexandria database"}, "ground_state": {"method": "r²SCAN", "program": "dft", "energy_above_hull_meV_per_atom": 57}, "notes_on_the_results": {"notes": ["By their coarse meshes of k-points, the list's energies can be several meV off.", "The polarisation is averaged over about 0.1 eV, and is negative since it favours the minority spin.", "This is the lowest state found from eight collinear starts. The list's distances and energies, per La, are from rougher runs with fewer k-points, on the structure relaxed from parallel spins. With the two compared states relaxed and with the full k-points, the best other state lies 8.2 meV per La higher. Most of the moment lies outside the spheres of the atoms that count as magnetic, so these energies aren't couplings between those atoms' spins."]}}